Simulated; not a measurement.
{"formula": "Ni3In", "space_group": "P6_3/mmc", "property": "electron–phonon coupling and superconductivity", "method": {"name": "An attempt at harmonic phonons and their coupling to the electrons by linear response in r²SCAN, without spin–orbit coupling, and then at the isotropic Eliashberg equations, with an assumed μ* of 0.13, the conventional value (arXiv:cond-mat/9604124), which we take at the phonons' root mean square energy", "program": "dft", "known_error": "In our tests on 39 superconductors it gave 0.3 to 5.5 times the measured transition temperature, and typically 1.3 times, on 20 its λ was typically 1.5 times the value inferred from experiment, and a few metals that hardly superconduct, or don't, got transitions of up to 12 K."}, "caution": "Some of these results are doubtful; see the notes after them.", "values": {"electron_phonon_coupling_lambda": null, "superconducting_temperature_K": null}, "structure": {"cell": {"a": 5.298, "c": 4.175}, "sites": [["Ni", "6h", 0.844, 0.688, 0.25], ["In", "2c", "1/3", "2/3", 0.25]], "relaxed_in": "r²SCAN", "starting_structure": "a calculated one from the Materials Project"}, "measured": ["The measured Sommerfeld coefficient is 51.6 mJ/K² per mole of formula units, with the phonons' share taken from Ni₃Sn, at a low temperature, from the heat capacity, on a sintered polycrystal (Ye et al., Nature Physics, 2024).", "A measured coefficient includes the enhancement of the electrons' mass by phonons and by spin fluctuations."], "ground_state": {"method": "r²SCAN", "program": "dft", "energy_above_hull_meV_per_atom": 51, "magnetic_order": "antiferromagnetic"}, "notes_on_the_results": {"notes": ["No value is given. The ground state has moments, which a run in PBEsol didn't keep, and this calculation is of the crystal without them.", "Its Fermi surface has features that are too fine for the mesh. There were 3 runs, in which the phonons' mesh, the k-points and the Fermi surface's mesh stood for supercells of the following widths. At 13, 38 and 84 Å, the Fermi surface wasn't well resolved, and λ was 0.26. At 13, 38 and 109 Å, the same happened. At 13, 38 and 142 Å, the same happened. No larger mesh was tried, by our limits on a calculation's memory and time. The run for the linear response has 3.0 times as many states at the Fermi level as the ground state's, so its coupling could be that of another state. Relaxed again, its volume is 0.4% smaller. The run's numbers follow all the same. They may be far off.", "The DFT code relaxed the crystal again in r²SCAN, where its volume is 0.4% smaller. Linear response gave its harmonic phonons and their coupling to the electrons, on a mesh that stands for a supercell 13 Å wide. The electrons' smearing of 0.4 eV, with which the phonons were calculated, can hide a weak charge-density wave. For the sums over the Fermi surface, the phonons and their coupling were interpolated onto a much denser mesh.", "Coupling: λ = 0.26, with 1.93 states per eV per atom at r²SCAN's Fermi level. The density of states is averaged over much less than 0.1 eV, and a mean over that range differs from it. The phonons that couple have a logarithmic mean of 16.0 meV and a root mean square of 19.0 meV, so λ⟨ω²⟩ = 94 meV². That product goes inversely as the mass of the atoms that move, so it weighs light atoms most, and compares the strength of scattering only between crystals of like masses. The highest phonon is 33.5 meV.", "Phonons under 17.5 meV give half of λ. By wavevector, the 41% of the zone that couples most strongly gives half. The three lowest of the 24 branches give 28%. By the atoms that move, Ni gives 0.19 and In gives 0.07.", "Transition: the isotropic Eliashberg equations give none down to 0.1 K with an assumed repulsion of μ* = 0.13, or even 0.10.", "The coupling makes the electrons 1 + λ = 1.26 times as heavy, and with that their heat capacity over the temperature is γ = 22.90 mJ/(mol K²) per formula unit. The bands alone give a plasma energy of E = 2.9 eV and a Fermi speed of v = 0.14 × 10⁶ m/s, in the mean over directions. With no isotropic transition, no gap, penetration depth or coherence length is given.", "With an eighth of the points on the mesh for the Fermi surface, λ comes out within 1%. The density of states on the mesh for the Fermi surface is 16% above the converged one, so λ is probably about as much too high. The figure that is given for the states at the Fermi level is the converged one, and not the mesh's. These numbers are from the run at 13, 38 and 142 Å. The phonons were calculated directly at none of the wavevectors that would double the primitive cell, so an instability there could be missed.", "The Fermi level lies on a narrow peak, where the density of states is 54% above its mean over about 0.2 eV either way. The smeared phonons don't feel that peak, and scattering would wash it out, so λ may be too high.", "The remaining notes are on the crystal's structure and ground state.", "DFT often gives a metal weak moments that the real one lacks, so this one's may not be real.", "In its magnetic order, a distortion strains the crystal by up to 0.3%, which is averaged out in the structure that is given."]}, "run_times": {"this_property": ["r²SCAN single point, 2 runs (8 atoms): 6 s (150 k-points) and 13 s (1,200 k-points) on 4 vCPUs (AMD EPYC).", "r²SCAN relaxation (8 atoms, 441 k-points, 5 steps): 11 s on 4 vCPUs (AMD EPYC).", "r²SCAN DFPT electron–phonon coupling with its ground state, Boltzmann resistivity and Eliashberg equations, 3 runs (8 atoms, 9×9×9 k-mesh, 3×3×3 q-mesh): from 7.5 min (20×20×20 fine k- and q-mesh) to 53 min (34×34×34 fine k- and q-mesh) on 60 vCPUs (Intel Xeon), summing to 70 min.", "Together these used 70 vCPU-hours."]}}